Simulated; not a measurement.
{"formula": "LaSi3N5", "space_group": "P2_12_12_1", "property": "phonon spectrum", "method": {"name": "harmonic phonons by finite displacements in r²SCAN", "program": "The DFT code for the forces and phonopy 4.13 for the interpolation, with our own scripts for the force constants and sums", "known_error": "In our tests of r²SCAN on insulators without moments, the highest optical frequency at Γ, without any longitudinal shift, was typically 1.3% from the measured one (91 crystals) and the entropy at 298 K 1.2% (62), with nine in ten within about 6 and 4%, but one soft polar mode was 30% too low."}, "notes": ["The force constants are from frozen waves at 12 distinct wavevectors, on a superlattice that is at least 15 Å across.", "The LO–TO splitting is from Born charges and ε∞ found by perturbation theory with r²SCAN.", "The optical frequencies at Γ are without the shift of the longitudinal modes.", "The sums over the modes are given whether or not the crystal survives to each temperature, and leave out anharmonicity and thermal expansion.", "An instability between the calculated wavevectors could be missed, as could a weak one to a uniform strain.", "The Debye temperature is that of a Debye spectrum with the same mean frequency, and can lie far from the usual one, which rests on the sound waves.", "The dispersion's lines are in the reciprocal axes of the conventional cell, and run from Γ up to the wave that doubles the primitive cell. A point with * is interpolated, which is least sure for the lowest branches, and can make a real mode imaginary. At ζ = 0 the longitudinal modes have their shift for that direction. Only the lowest and the highest modes are listed, and … stands for the rest.", "Wavevectors q are in the reciprocal axes of the conventional cell.", "The remaining notes are on the crystal's structure and ground state.", "The gap in r²SCAN is typically 20 to 30% too narrow, by our tests."], "structure": {"cell": {"a": 4.813, "b": 7.849, "c": 11.308}, "sites": [["La", "4a", 0.0033, 0.0592, 0.1686], ["Si", "4a", 0.0092, 0.1624, 0.8404], ["Si", "4a", 0.0194, 0.2935, 0.5834], ["Si", "4a", 0.0184, 0.4676, 0.0414], ["N", "4a", 0.0387, 0.3421, 0.9218], ["N", "4a", 0.158, 0.2071, 0.7068], ["N", "4a", 0.1673, 0.3896, 0.1667], ["N", "4a", 0.1793, 0.9826, 0.9081], ["N", "4a", 0.1963, 0.6517, 0.9924]], "relaxed_in": "r²SCAN", "starting_structure": "a calculated one from the Materials Project"}, "values": {"has_imaginary_modes": false, "highest_frequency_cm-1": 1218, "optical_frequencies_at_gamma_cm-1": [86, 94, 100, 100, 107, 117, 119, 123, 127, 138, 138, 149, 157, 166, 194, 201, 216, 223, 252, 255, 265, 266, 270, 273, 278, 285, 288, 300, 310, 320, 334, 343, 358, 361, 362, 386, 386, 394, 406, 412, 412, 413, 422, 430, 431, 443, 451, 454, 461, 465, 482, 490, 501, 504, 504, 511, 518, 540, 549, 560, 571, 577, 592, 609, 619, 651, 654, 662, 669, 697, 698, 708, 717, 758, 760, 763, 764, 768, 790, 793, 825, 838, 841, 852, 854, 872, 885, 900, 903, 904, 931, 938, 938, 982, 987, 1002, 1015, 1029, 1041, 1049, 1102, 1138, 1143, 1178, 1195], "highest_longitudinal_frequency_at_gamma_cm-1": 1218, "frequencies_at_zone_boundary_cm-1": {"q = (0, 0, 1/2)": [60, 60, 62, 62, 96, 96, 106, 106, 118, 118, 122, 122, 145, 145, 153, 153, 182, 182, 219, 219, 226, 226, 243, 243, 267, 267, 276, 276, 293, 293, 318, 318, 334, 334, 345, 345, 368, 368, 381, 381, 396, 396, 420, 420, 426, 426, 432, 432, 439, 439, 458, 458, 479, 479, 485, 485, 509, 509, 516, 516, 550, 550, 564, 564, 591, 591, 617, 617, 647, 647, 667, 667, 703, 703, 712, 712, 760, 760, 764, 764, 790, 790, 813, 813, 840, 840, 854, 854, 885, 885, 903, 903, 914, 914, 949, 949, 985, 985, 1009, 1009, 1040, 1040, 1104, 1104, 1140, 1140, 1201, 1201], "q = (0, 1/2, 0)": [73, 73, 84, 84, 104, 104, 106, 106, 127, 127, 133, 133, 140, 140, 168, 168, 193, 193, 199, 199, 209, 209, 238, 238, 279, 279, 291, 291, 297, 297, 307, 307, 331, 331, 351, 351, 365, 365, 378, 378, 386, 386, 404, 404, 421, 421, 438, 438, 445, 445, 456, 456, 478, 478, 485, 485, 506, 506, 530, 530, 543, 543, 555, 555, 616, 616, 620, 620, 652, 652, 661, 661, 698, 698, 713, 713, 759, 759, 776, 776, 777, 777, 805, 805, 841, 841, 869, 869, 891, 891, 902, 902, 936, 936, 944, 944, 986, 986, 1010, 1010, 1036, 1036, 1078, 1078, 1135, 1135, 1201, 1201], "q = (0, 1/2, 1/2)": [84, 84, 89, 89, 100, 100, 101, 101, 126, 126, 133, 133, 141, 141, 161, 161, 196, 196, 206, 206, 207, 207, 250, 250, 275, 275, 280, 280, 298, 298, 313, 313, 320, 320, 326, 326, 376, 376, 380, 380, 402, 402, 406, 406, 424, 424, 438, 438, 442, 442, 451, 451, 481, 481, 490, 490, 511, 511, 520, 520, 542, 542, 552, 552, 614, 614, 625, 625, 649, 649, 660, 660, 700, 700, 713, 713, 757, 757, 769, 769, 787, 787, 803, 803, 841, 841, 868, 868, 893, 893, 902, 902, 919, 919, 953, 953, 987, 987, 1003, 1003, 1062, 1062, 1065, 1065, 1135, 1135, 1199, 1199], "q = (1/2, 0, 1/2)": [92, 92, 99, 99, 102, 102, 115, 115, 118, 118, 132, 132, 174, 174, 176, 176, 187, 187, 221, 221, 256, 256, 263, 263, 292, 292, 300, 300, 311, 311, 318, 318, 331, 331, 337, 337, 361, 361, 368, 368, 382, 382, 386, 386, 404, 404, 413, 413, 431, 431, 437, 437, 461, 461, 485, 485, 508, 508, 522, 522, 557, 557, 573, 573, 609, 609, 612, 612, 635, 635, 635, 635, 702, 702, 727, 727, 763, 763, 764, 764, 799, 799, 824, 824, 847, 847, 849, 849, 884, 884, 884, 884, 941, 941, 952, 952, 1017, 1017, 1019, 1019, 1036, 1036, 1070, 1070, 1151, 1151, 1154, 1154], "q = (1/2, 0, 0)": [93, 93, 99, 99, 104, 104, 116, 116, 120, 120, 128, 128, 169, 169, 187, 187, 204, 204, 210, 210, 240, 240, 264, 264, 289, 289, 296, 296, 305, 305, 328, 328, 332, 332, 348, 348, 356, 356, 368, 368, 377, 377, 390, 390, 403, 403, 413, 413, 431, 431, 445, 445, 463, 463, 478, 478, 506, 506, 529, 529, 551, 551, 579, 579, 596, 596, 618, 618, 631, 631, 642, 642, 701, 701, 727, 727, 764, 764, 766, 766, 798, 798, 823, 823, 846, 846, 850, 850, 879, 879, 889, 889, 941, 941, 950, 950, 1010, 1010, 1032, 1032, 1036, 1036, 1065, 1065, 1152, 1152, 1153, 1153], "q = (1/2, 1/2, 0)": [99, 99, 102, 102, 106, 106, 113, 113, 120, 120, 125, 125, 191, 191, 191, 191, 224, 224, 234, 234, 248, 248, 252, 252, 282, 282, 284, 284, 300, 300, 314, 314, 334, 334, 335, 335, 358, 358, 374, 374, 384, 384, 386, 386, 399, 399, 402, 402, 419, 419, 462, 462, 465, 465, 480, 480, 506, 506, 536, 536, 551, 551, 557, 557, 593, 593, 598, 598, 658, 658, 658, 658, 707, 707, 714, 714, 768, 768, 773, 773, 807, 807, 818, 818, 844, 844, 845, 845, 882, 882, 883, 883, 943, 943, 947, 947, 1018, 1018, 1022, 1022, 1048, 1048, 1049, 1049, 1154, 1154, 1156, 1156], "q = (1/2, 1/2, 1/2)": [101, 101, 101, 101, 109, 109, 109, 109, 123, 123, 123, 123, 196, 196, 196, 196, 221, 221, 221, 221, 251, 251, 251, 251, 278, 278, 278, 278, 319, 319, 319, 319, 340, 340, 340, 340, 361, 361, 361, 361, 380, 380, 380, 380, 391, 391, 391, 391, 447, 447, 447, 447, 480, 480, 480, 480, 513, 513, 513, 513, 553, 553, 553, 553, 602, 602, 602, 602, 657, 657, 657, 657, 709, 709, 709, 709, 769, 769, 769, 769, 814, 814, 814, 814, 844, 844, 844, 844, 882, 882, 882, 882, 946, 946, 946, 946, 1018, 1018, 1018, 1018, 1050, 1050, 1050, 1050, 1156, 1156, 1156, 1156]}, "dispersion_cm-1": {"(ζ, 0, 0)": {"ζ = 0": [0, 0, 0, 86, 94, 100, 100, 107, 119, 123, 123, 138, 138, 138, 153, 157, 166, "…", 1102, 1138, 1145, 1178, 1195], "ζ = 1/4": [72, 78, 93, 95, 98, 104, 107, 117, 117, 123, 123, 136, 141, 155, 164, 166, "…", 1092, 1140, 1144, 1169, 1177], "ζ = 1/2": [93, 93, 99, 99, 105, 105, 116, 116, 120, 120, 128, 128, 169, 169, 187, 187, 204, 204, 210, 210, 240, 240, 264, 264, 289, 289, 296, 296, 305, 305, "…", 1032, 1032, 1036, 1036, 1065, 1065, 1152, 1152, 1153, 1153]}, "(0, ζ, 0)": {"ζ = 0": [0, 0, 0, 86, 94, 100, 100, 107, 117, 119, 124, 127, 138, 149, 157, 162, 166, "…", 1102, 1138, 1143, 1178, 1218], "ζ = 1/4*": [46, 53, 78, 88, 95, 101, 102, 108, 111, 118, 127, 128, 142, 151, 157, "…", 1096, 1136, 1138, 1187, 1212], "ζ = 1/2": [73, 73, 84, 84, 104, 104, 106, 106, 127, 127, 133, 133, 140, 140, 168, 168, 193, 193, 199, 199, 209, 209, 238, 238, 279, 279, 291, 291, 297, 297, "…", 1010, 1010, 1036, 1036, 1078, 1078, 1135, 1135, 1201, 1201]}, "(0, 0, ζ)": {"ζ = 0": [0, 0, 0, 86, 94, 100, 101, 107, 117, 120, 123, 127, 138, 149, 150, 157, 179, "…", 1105, 1138, 1143, 1195, 1206], "ζ = 1/4*": [33, 34, 49, 79, 91, 100, 102, 109, 116, 119, 121, 129, 136, 150, 150, "…", 1104, 1138, 1142, 1196, 1205], "ζ = 1/2": [60, 60, 62, 62, 96, 96, 106, 106, 118, 118, 122, 122, 145, 145, 153, 153, 182, 182, 219, 219, 226, 226, 243, 243, 267, 267, 276, 276, 293, 293, "…", 1009, 1009, 1040, 1040, 1104, 1104, 1140, 1140, 1201, 1201]}}, "density_of_states": {"bin_width_cm-1": 100, "percent_of_modes": [4, 12, 11, 13, 12, 9, 7, 8, 9, 5, 7, 4, 0]}, "mean_frequency_cm-1": 536, "mean_frequency_by_element_cm-1": {"La": 122, "Si": 538, "N": 618}, "debye_temperature_of_the_mean_frequency_K": 1029, "widest_gap_cm-1": 30, "branch_groups": [{"branches": 72, "range_cm-1": [0, 672], "kinetic_energy_percent": {"N": 47, "Si": 37, "La": 17}}, {"branches": 4, "range_cm-1": [696, 728], "kinetic_energy_percent": {"Si": 63, "N": 37}}, {"branches": 8, "range_cm-1": [757, 826], "kinetic_energy_percent": {"N": 66, "Si": 34}}, {"branches": 12, "range_cm-1": [838, 957], "kinetic_energy_percent": {"N": 81, "Si": 19}}, {"branches": 8, "range_cm-1": [982, 1105], "kinetic_energy_percent": {"N": 80, "Si": 20}}, {"branches": 4, "range_cm-1": [1135, 1218], "kinetic_energy_percent": {"N": 85, "Si": 15}}], "zero_point_energy_meV_per_atom": 99.7, "vibrational_free_energy_meV_per_atom": {"50 K": 100, "100 K": 99, "200 K": 93, "298 K": 82, "600 K": 20, "1000 K": -114}, "vibrational_entropy_J_per_K_mol_atoms": {"50 K": 0.7, "100 K": 2.9, "200 K": 8.1, "298 K": 13.2, "600 K": 26.1, "1000 K": 37.6}, "isochoric_heat_capacity_J_per_K_mol_atoms": {"50 K": 1.7, "100 K": 4.9, "200 K": 10.7, "298 K": 15.0, "600 K": 21.2, "1000 K": 23.4}, "isochoric_specific_heat_at_298_K_J_per_g_K": 0.461, "mean_on_site_force_constant_N_per_m": {"La": 153, "Si": 578, "N": 392}, "rms_displacement_along_one_axis_at_298_K_Å": {"La": 0.069, "Si": 0.054, "N": 0.07}, "rms_displacement_along_one_axis_at_0_K_Å": {"La": 0.033, "Si": 0.038, "N": 0.052}, "rms_displacement_by_axis_at_298_K_Å": {"La": {"a": 0.069, "b": 0.067, "c": 0.07}, "Si": {"a": 0.052, "b": 0.052, "c": 0.056}, "N": {"a": 0.068, "b": 0.07, "c": 0.073}}}, "ground_state": {"method": "r²SCAN", "program": "dft", "energy_above_hull_meV_per_atom": 0, "magnetic_order": "none"}, "notes_on_the_results": {"notes": ["The zone's boundary is listed only where a wave doubles the cell. The softest mode there has 63% of its kinetic energy on La, 19% on Si and 18% on N. La moves furthest."]}, "run_times": {"this_property": ["r²SCAN single point (36 atoms, 32 k-points): 39 s on 4 vCPUs (AMD EPYC).", "r²SCAN single point, 246 runs: from 10 s (36 atoms, 32 k-points) to 68 s (72 atoms, 16 k-points) on 16 vCPUs, summing to 1.8 h.", "r²SCAN single point, 108 runs (144 atoms): from 30 s (8 k-points) to 71 s (2×2×2 k-mesh) on 16 vCPUs, summing to 91 min.", "r²SCAN DFPT permittivity and Born charges with their ground state (36 atoms, 24 k-points, further k-points of its own for the field's response): 34 s on 16 vCPUs (AMD EPYC).", "phonopy, phonon spectrum and thermal properties from given force constants (36 atoms): 7 s on 4 vCPUs (AMD EPYC).", "phonopy, phonon density of states from given force constants (36 atoms): 3 s on 4 vCPUs (AMD EPYC).", "phonopy, phonon dispersion from given force constants (36 atoms): 2 s on 4 vCPUs (AMD EPYC).", "Together these used 53 vCPU-hours."]}}